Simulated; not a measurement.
{"formula": "Zr5TaSi4", "space_group": "P4/m", "property": "plasma frequency and Fermi velocity", "method": {"name": "r²SCAN", "program": "The DFT code and BoltzTraP2 26.3.1", "known_error": "In our tests on 28 metals, its plasma frequencies missed the measured ones by 13% in the median and were mostly too high, most of all in the magnets Fe and FeSn, at 1.7 and 2.6 times the measured."}, "notes": ["BoltzTraP2 interpolated the bands from 162 irreducible k-points. The sums over the Fermi surface are at 300 K, without spin–orbit coupling. The plasma frequency is Drude's, unscreened. All electrons are taken to have one mean free path λ, which isn't calculated. Correlations that make electrons heavier are left out."], "structure": {"cell": {"a": 6.978, "c": 3.732}, "sites": [["Zr", "1a", 0, 0, 0], ["Zr", "4k", 0.1794, 0.3296, 0.5], ["Ta", "1c", 0.5, 0.5, 0], ["Si", "4j", 0.1258, 0.6215, 0]], "relaxed_in": "r²SCAN", "starting_structure": "a calculated one, made by putting other elements into a structure from the Materials Project or the Crystallography Open Database and relaxing it with the learned potential PET-OMat"}, "values": {"plasma_frequency_eV": 3.64, "rms_fermi_velocity_1e5_m_per_s": 3.99, "resistivity_times_mean_free_path_1e-16_ohm_m2": 15.4, "lowest_plasma_frequency_eV": 3.58, "highest_plasma_frequency_eV": 3.68, "resistivity_times_mean_free_path_along_best_axis_1e-16_ohm_m2": 15.2, "resistivity_times_mean_free_path_along_worst_axis_1e-16_ohm_m2": 15.9}, "ground_state": {"method": "r²SCAN", "program": "dft", "energy_above_hull_meV_per_atom": 7, "magnetic_order": "none"}, "notes_on_the_results": {"notes": ["The plasma frequency is 3.68 eV in the ab plane and 3.58 along c, with a root mean square of 3.64. On their own k-mesh, these sums have 0.58 states per eV and atom at the Fermi level.", "The resistivity times λ is 15.2 × 10⁻¹⁶ Ω m² in the ab plane and 15.9 along c, with a harmonic mean of 15.4."]}, "run_times": {"this_property": ["r²SCAN single point with band energies (10 atoms, 224 k-points, bands at 63 k-points): 12 s on 4 vCPUs (AMD EPYC).", "r²SCAN single point with band energies, 2 runs (10 atoms, 224 k-points): 10 s (bands at 162 k-points) and 16 s (bands at 320 k-points) on 16 vCPUs (AMD EPYC).", "BoltzTraP2, band interpolation and Boltzmann transport, 2 runs (10 atoms, 5 bands): 3 s (63 irreducible k-points) and 3 s (162 irreducible k-points) on 4 vCPUs (Intel Xeon).", "Together these used 8.1 vCPU-minutes."]}}